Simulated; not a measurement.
{"formula": "Ga2SbOCl7", "space_group": "P2_1/m", "property": "effective masses", "method": {"name": "r²SCAN+rVV10 without spin–orbit coupling or phonons, as the bare bands' conductivity masses, averaged over each edge's carriers at 300 K", "program": "The DFT code and BoltzTraP2 26.3.1"}, "notes": ["A carrier's mass is the harmonic mean over directions.", "The distance to the next band is the least at one k-point, among the states within 0.1 eV of the edge.", "Spin–orbit coupling on its heavy atoms can change the masses markedly.", "Coordinates of k are in the reciprocal axes of the conventional cell.", "The remaining notes are on the crystal's structure and ground state.", "In a crystal of molecules, the gap in r²SCAN+rVV10 was typically 35 to 45% narrower than by G₀W₀ in our tests."], "structure": {"cell": {"a": 6.653, "b": 14.335, "c": 6.856, "beta": 117.08}, "sites": [["Ga", "4f", 0.1723, 0.1304, 0.0055], ["Sb", "2e", 0.3099, 0.25, 0.6731], ["O", "2e", 0.2153, 0.25, 0.9181], ["Cl", "2e", 0.9391, 0.25, 0.3964], ["Cl", "4f", 0.1758, 0.6077, 0.0791], ["Cl", "4f", 0.264, 0.0673, 0.7581], ["Cl", "4f", 0.4159, 0.1145, 0.3425]], "relaxed_in": "r²SCAN+rVV10", "starting_structure": "a calculated one from the Materials Cloud three-dimensional crystals database, as copied in the data set Massive Atomic Diversity"}, "values": {"electron_mass_mₑ": 4.1, "electron_masses_by_direction_mₑ": {"along b": 2.5, "at 7° from c": 4.5, "at 7° from the normal to the bc plane": 8.6}, "electron_density_of_states_mass_mₑ": 5.3, "effective_density_of_conduction_states_at_300_K_per_cm3": 3e+20, "conduction_bottom_at": "near k = (0.27, 0, −0.1)", "distance_to_the_next_conduction_band_eV": 0.0, "hole_mass_mₑ": 3.3, "hole_masses_by_direction_mₑ": {"along b": 2.4, "at 9° from a": 2.5, "at 9° from the normal to the ab plane": 15}, "hole_density_of_states_mass_mₑ": 4.6, "effective_density_of_valence_states_at_300_K_per_cm3": 2.5e+20, "valence_top_at": "Γ", "distance_to_the_next_valence_band_eV": 0.0}, "ground_state": {"method": "r²SCAN+rVV10", "program": "dft", "energy_above_hull_meV_per_atom": 2, "magnetic_order": "none"}, "notes_on_the_results": {"on_the_method": {"known_error": "We have no test on crystals of molecules or on bands as narrow as its electrons' and holes', whose masses depend strongly on the functional, and whose real carriers often hop as small polarons."}}, "run_times": {"this_property": ["r²SCAN+rVV10 single point with band energies, 6 runs (22 atoms, 16 k-points): from 15 s (bands at 38 k-points) to 46 s (bands at 320 k-points) on 16 vCPUs (AMD EPYC), summing to 3.1 min.", "r²SCAN+rVV10 single point with band energies (22 atoms, 16 k-points, bands at 2 k-points): 14 s on 4 vCPUs (AMD EPYC).", "BoltzTraP2, band interpolation and Boltzmann transport (22 atoms, 12 bands, 625 irreducible k-points): 17 s on 4 vCPUs (AMD EPYC).", "Together these used 51 vCPU-minutes."]}}